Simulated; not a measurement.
{"formula": "RhF3", "space_group": "R-3c", "property": "Bader charges", "method": {"name": "r²SCAN, with Bader's analysis of the density", "program": "our DFT code", "known_error": "In our tests on over 100 crystals, our DFT code's and VASP's mean charges of an element differed by 0.01 e in the median, and by about 0.3 e at most, in perchlorates, where our DFT code's match a calculation with all the electrons."}, "notes": ["A Bader charge is not an oxidation state: in a salt it's usually smaller, and in an alloy it also counts how the atoms share the space.", "Our own script averages the atoms' charges, and gives any maximum of the density on a bond between two like atoms of a non-metal or metalloid to those atoms.", "The remaining notes are on the crystal's structure and ground state.", "In our tests on compounds of Rh, Ir, Pd, Pt or Au with oxygen or a halogen, the gap in r²SCAN was typically 30 to 50% narrower than HSE06's, which may itself be too wide."], "structure": {"cell": {"a": 4.883, "c": 13.605}, "sites": [["Rh", "6b", 0, 0, 0], ["F", "18e", 0.3343, 0, 0.25]], "relaxed_in": "r²SCAN", "starting_structure": "a measured one from the Crystallography Open Database"}, "values": {"mean_charges_e": {"Rh": 1.72, "F": -0.57}, "mean_basin_volumes_Å3": {"Rh": 11.7, "F": 11.7}}, "ground_state": {"method": "r²SCAN", "program": "our DFT code", "energy_above_hull_meV_per_atom": 0, "magnetic_order": "none"}, "run_times": {"this_property": ["Our DFT code, r²SCAN single point with Bader charges (8 atoms, 432 k-points): 6 s on 4 vCPUs (AMD EPYC)."]}}